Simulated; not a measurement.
{"formula": "Cs4PbBr6", "space_group": "R-3c", "property": "vacancy", "of": {"defect": "Cs vacancy", "site": ["Cs", "6a", 0, 0, 0.25], "charge": 0}, "method": {"name": "r²SCAN+rVV10 supercell, relaxed in a fixed cell", "program": "dft", "known_error": "In 25 pure metals the vacancy's energy was 0.3 eV from the measured one on average and up to 1.1 eV off, and five vacancies other than O's in compounds with a gap were 0.2 to 1.1 eV too low; no alloy or metallic compound was checked, and of magnetic compounds only two oxides, whose O vacancies were 0.3 and 0.9 eV too high."}, "notes": ["It is in a supercell of 66 atoms that repeats every 13.6 Å.", "In the compound the chemical potential of Cs is at most its element's, and wherever it is lower, the vacancy costs less by as much.", "Only the neutral defect was calculated, though in a crystal with a gap a charged one may cost less.", "An element's sites are numbered in the order in which the structure lists them.", "The values leave out spin–orbit coupling.", "The remaining notes are on the crystal's structure and ground state.", "Without spin–orbit coupling, the gap in r²SCAN+rVV10 of a halide of Tl or Pb is typically about 10% too narrow.", "With spin–orbit coupling a gap in r²SCAN+rVV10 is usually too narrow, so it needn't be nearer the real one than the gap without."], "values": {"formation_energy_with_its_atom_put_in_its_element_eV": 4.71, "the_same_with_no_atom_moved_eV": 4.95, "element_as": "bcc Cs (space group Im-3m)", "change_of_net_moment_muB": 1.0}, "structure": {"cell": {"a": 13.6, "c": 17.239}, "sites": [["Cs", "6a", 0, 0, 0.25], ["Cs", "18e", 0.377, 0, 0.25], ["Pb", "6b", 0, 0, 0], ["Br", "36f", 0.0297, 0.1948, 0.3979]], "relaxed_in": "r²SCAN+rVV10", "starting_structure": "a measured one from the Crystallography Open Database"}, "ground_state": {"method": "r²SCAN+rVV10", "program": "dft", "energy_above_hull_meV_per_atom": 0, "magnetic_order": "none"}, "notes_on_the_results": {"notes": ["Of the sites that DFT relaxed, the cheapest is Cs1.", "Relaxing moves the nearest atoms: 6 Br by 0.02 Å outwards on average.", "The crystal's gap in r²SCAN+rVV10 is 4.20 eV, and the vacancy leaves 1.0 empty states about 0.2 eV above the valence band. Its filled levels lie up to about 0.2 eV above the valence band.", "A learned potential (PET-OMat) gave DFT its first guesses, and found no other low minimum by pushing the atoms around this vacancy. Also relaxed: Cs2, 0.36 eV higher (its largest move is Cs's 0.19 Å)."]}, "run_times": {"this_property": ["The learned potential PET-OMat, relaxations of a supercell with a vacancy (65 atoms, 2 defect positions): 45 s on 16 vCPUs (Intel Xeon).", "r²SCAN+rVV10 relaxation in a fixed cell, 5 runs (9 k-points): from 4.9 min (66 atoms, 4 steps) to 25 min (65 atoms, spin-polarised, 3 steps) on 16 vCPUs, summing to 57 min.", "r²SCAN+rVV10 single point, 7 runs (65 atoms, 9 k-points, spin-polarised): 4.8 to 10 min each on 16 vCPUs, summing to 49 min.", "r²SCAN+rVV10 single point (22 atoms, 27 k-points): 40 s on 4 vCPUs (Intel Xeon).", "Together these used 29 vCPU-hours.", "Its runs, timed or not, include those on the perfect crystal, but not any shared ones behind its element's energy."]}}